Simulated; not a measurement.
{"stack_from_the_bottom_up": "Cu(111) | about 10 Å of melt-quenched Ta | Cu(111)", "subject": "The electrical resistance and the adhesion of a thin melt-quenched film between two conductors, as at the floor of a via in a chip's wiring.", "series": ["Conductors on both sides of about 10 Å of melt-quenched Ta (what changes is the conductor)", "Liners between two crystals of Cu(111) (what changes is the liner, which is one sheet, a film of about 1 nm, or a few such films)"], "method": {"structure": "Plane-wave PAW r²SCAN in our DFT code, at 0 K, with a smooth cutoff centred on 450 eV and no spin–orbit coupling. The slab has 182 atoms and 78 Å², with vacuum beyond it and a dipole correction. Its crystals share one plane lattice, at which each bulk was relaxed along the normal. Each lead's outer planes keep that bulk's spacing, and the upper ones move as one block. The rest was relaxed with 10 k-points in the plane and 0.2 eV of Gaussian smearing, without spin.", "search": "The film's atoms were placed at random and heated to 4500 K between frozen leads, at a chosen density, on the learned potential PET-MAD-XS. It was cooled at once or within up to 7 ps (with every mass set to 40 u), and then briefly warmed to 700 K with the leads and its thickness free. Of 45 such quenches, PET-MAD picked the lowest that kept both leads whole and were nowhere much ordered, or else the least ordered. r²SCAN relaxed 3, which can order one further, and its lowest is given. So they're small samples of a very fast quench, chosen against order, and neither the film's lowest form nor a deposited film.", "resistance": "Landauer transmission at zero bias between two semi-infinite perfect crystals, from plane-wave PAW DFT in our DFT code, in r²SCAN, PBEsol and LAK (the meta-GGA of Lebeda, Aschebrock and Kümmel), all on one structure. The junction's potential comes from a slab of 322 atoms, with about 15 Å or more of each crystal, k-points that span 38 Å or more, a Gaussian smearing of 0.1 eV and no search for lower electronic states. Each crystal's potential comes from a bulk run of its own. The plane waves fade out smoothly around 450 eV in r²SCAN, 360 eV in PBEsol and 570 eV in LAK. The conductance per area, G, is averaged over the electrons' energies at 300 K, with the atoms at rest, and is summed over 74 inequivalent k-points in r²SCAN, on a fixed mesh of 12×12. With G₁ and G₂ the perfect crystals' ballistic conductances, the specific resistance is 1/G − (1/G₁ + 1/G₂)/2, a formula that takes the arriving electrons' directions to be randomised. 1 fΩ m² is 10⁻¹⁵ Ω m².", "adhesion": "The stack is parted at the weakest rigid cut that was found, which may run through the film, along one of its faces or just inside a lead. The rigid work of separation leaves each half's atoms as they were. The potentials ranked 103 partings, and r²SCAN their best 3. The relaxed work is the same cut's, and is lowered by any energy that the quenched film frees by rearranging, so that cut or another may relax to much less. The whole film is also parted rigidly from each lead, which strips off any of its light atoms that have bonded to that lead, and can leave one with no neighbour. Each half keeps the stack's plane lattice, and for the relaxed work was shaken and relaxed by r²SCAN, with no search for reconstructions. The energies are single points with 22 k-points and 0.15 eV of smearing, extrapolated to none, each with a search for lower electronic states, which tries other magnetic orders in r²SCAN only. PBEsol and RPBE use r²SCAN's structures, scaled evenly to their own mean volume of the two leads."}, "checks_and_errors": {"resistance": "This method missed its lab check. On sharp joins of 27 pairs of elemental metals, the main method differed from the resistances measured in cold, mostly sputtered multilayers by a factor of 1.8 on average, with 16 too high, and several off by over threefold. A magnet counted by a quarter of the sum of its two spins' resistances. Without the 4 pairs that mix most in those samples the mean factor was 1.6. Where two pairs' measurements differ by over 75%, it ordered them rightly 83% of the time. Through a layer of h-BN it was many orders of magnitude under the one measurement, whose transferred sheet may not have been in clean contact. We found no usable measurement for a conducting liner, a residue or a compound's join. As a second code, SIESTA with TBtrans repeated 88 of our smaller junctions in PBEsol, on the same structures and by the same formula. Of those, 53 had a liner or residue, and 81 were drawn at random. It gave no result on 2 more. It hadn't finished 2 more. Our DFT code's whole resistance differed from SIESTA's by a median 1.9%, and by at most 17%.", "adhesion": "Works of adhesion missed our lab check, on 12 similar pairs, nearly all with Cu. Clean cells at 0 K differed from the measurements, most of which were made hot, by 99% of their size on average (10 too high).", "our_tests_of_these_stacks": "In 12 stacks without a quenched film, longer leads with refined k-points moved the resistance by under 4%, but by 9% through graphene, and in eight denser k-points moved the work by under 1%. The other samples show how much the arrangement matters. No wider repeat or slower quench was tried.", "limits": "Each sample is one small periodic patch, whose atoms are at rest. Semilocal functionals can make an oxide or a nitride conduct too well."}, "layers_in_r²SCAN": {"lower Cu": {"crystal": "fcc", "surface_cells": 14, "principal_strains_in_the_plane_percent": [0.0, 0.0], "strain_along_the_normal_percent": 0.0}, "Ta": {"atoms": {"Ta": 42}, "atoms_per_nm2": 54.2, "range_of_their_heights_A": 8.0}, "upper Cu": {"crystal": "fcc", "surface_cells": 14, "principal_strains_in_the_plane_percent": [0.0, 0.0], "strain_along_the_normal_percent": 0.0, "least_angle_between_its_closest_rows_and_those_of_the_crystal_below_deg": 0, "orientation": "the lower lead's"}}, "resistance": {"by_method": {"r²SCAN": {"specific_resistance_fOhm_m2": 2.3, "conductance_per_fOhm_m2": 0.3131, "perfect_crystal's_ballistic_conductance_per_fOhm_m2": 1.12, "percent_of_channels_reflected": 71.9, "change_in_the_resistance_on_every_other_k_point_percent": -0.1}, "PBEsol": {"specific_resistance_fOhm_m2": 2.09, "conductance_per_fOhm_m2": 0.3342, "perfect_crystal's_ballistic_conductance_per_fOhm_m2": 1.11, "percent_of_channels_reflected": 70.0, "change_in_the_resistance_on_every_other_k_point_percent": 0.4}, "LAK": {"specific_resistance_fOhm_m2": 2.57, "conductance_per_fOhm_m2": 0.2887, "perfect_crystal's_ballistic_conductance_per_fOhm_m2": 1.12, "percent_of_channels_reflected": 74.1, "change_in_the_resistance_on_every_other_k_point_percent": -0.1}}, "range_across_methods_as_percent_of_their_mean": 20.4, "what_it_adds_to_a_via_of_10_by_10_nm_in_r²SCAN_ohm": 23.0}, "adhesion": {"the weakest cut": {"rigid_work_of_separation_J_m2": {"r²SCAN": 2.92, "PBEsol": 3.07, "RPBE": 2.07}, "relaxed_work_of_separation_J_m2": {"r²SCAN": 2.68, "PBEsol": 2.84, "RPBE": 1.85}, "where": "The cut leaves the film whole, and tears 14 Cu from the upper lead (whose planes have 14).", "work_functions_of_the_relaxed_faces_in_r²SCAN_eV": {"lower half": 4.17, "upper half": 4.84}}, "lower Cu | Ta": {"rigid_work_of_parting_the_whole_film_from_that_lead_J_m2": {"r²SCAN": 3.72, "PBEsol": 3.88, "RPBE": 3.03}}, "Ta | upper Cu": {"rigid_work_of_parting_the_whole_film_from_that_lead_J_m2": {"r²SCAN": 3.86, "PBEsol": 4.03, "RPBE": 3.15}}}, "other_samples": [{"r²SCAN_energy_over_the_given_form_J_m2": 0.039, "r²SCAN_specific_resistance_fOhm_m2": 2.33, "r²SCAN_rigid_work_of_separation_J_m2": 2.89, "r²SCAN_relaxed_work_of_separation_J_m2": 2.61, "notes": ["The film is disordered, apart from any layering.", "The cut leaves the film whole, and tears 14 Cu from the upper lead (whose planes have 14).", "As the halves relaxed, 1 of the film's 42 atoms moved by over 0.5 Å, and the furthest went 0.7 Å."]}, {"r²SCAN_energy_over_the_given_form_J_m2": 0.269, "r²SCAN_specific_resistance_fOhm_m2": 2.28, "r²SCAN_rigid_work_of_separation_J_m2": 2.8, "r²SCAN_relaxed_work_of_separation_J_m2": 2.54, "notes": ["The film is disordered, apart from any layering.", "The cut leaves the film whole, and tears 14 Cu from the upper lead (whose planes have 14).", "As the halves relaxed, 2 of the film's 42 atoms moved by over 0.5 Å, and the furthest went 0.7 Å."]}], "bonds_and_charges_in_r²SCAN": {"Ta": {"its_atoms": {"Ta": {"atoms": 42, "mean_bader_charge_e": 0.14}}, "their_neighbours": {"Ta-Cu": {"shortest_A": 2.48, "within_3.32_A": {"for_each_atom": 1.6, "mean_A": 2.83}}, "Ta-Ta": {"shortest_A": 2.5, "within_3.48_A": {"for_each_atom": 10.7, "mean_A": 2.97}}}, "the_leads'_atoms_that_it_touches_beyond_that_range": {"Cu": {"atoms": 28, "mean_bader_charge_e": -0.2}}}, "the leads' deeper relaxed planes": {"lower Cu": {"Cu": {"atoms": 28, "mean_bader_charge_e": 0.0}}, "upper Cu": {"Cu": {"atoms": 28, "mean_bader_charge_e": 0.0}}}, "net_bader_charge_e_per_nm2": {"lower Cu": -3.7, "Ta": 7.4, "upper Cu": -3.7}}, "notes": ["The film is partly ordered: in its most ordered slice of 16 heavy atoms, the strongest Bragg peak off the normal has 0.85 of a lattice's amplitude, against 0.69 for random places.", "As the halves relaxed, none of the film's 42 atoms moved by over 0.5 Å, and the furthest went 0.3 Å."], "structure": {"about": "The relaxed slab. Its first 28 atoms and its next 28 are perfect crystal, which the lower and the upper lead continue.", "cell_A": [[8.7585, 0.0, 0.0], [2.1896, 8.8493, 0.0], [0.0, 0.0, 42.0]], "atoms_A": [["Cu", 5.839, 5.057, 8.564], ["Cu", 5.839, 7.585, 8.564], ["Cu", 3.649, 1.264, 8.564], ["Cu", 3.649, 3.793, 8.564], ["Cu", 3.649, 6.321, 8.564], ["Cu", 1.46, 0.0, 8.564], ["Cu", 1.46, 2.528, 8.564], ["Cu", 1.46, 5.057, 8.564], ["Cu", 10.218, 7.585, 8.564], ["Cu", 8.029, 1.264, 8.564], ["Cu", 8.029, 3.793, 8.564], ["Cu", 8.029, 6.321, 8.564], ["Cu", 5.839, 0.0, 8.564], ["Cu", 5.839, 2.528, 8.564], ["Cu", 5.109, 6.321, 6.5], ["Cu", 2.92, 0.0, 6.5], ["Cu", 2.92, 2.528, 6.5], ["Cu", 2.92, 5.057, 6.5], ["Cu", 2.92, 7.585, 6.5], ["Cu", 0.73, 1.264, 6.5], ["Cu", 9.488, 3.793, 6.5], ["Cu", 9.488, 6.321, 6.5], ["Cu", 7.299, 0.0, 6.5], ["Cu", 7.299, 2.528, 6.5], ["Cu", 7.299, 5.057, 6.5], ["Cu", 7.299, 7.585, 6.5], ["Cu", 5.109, 1.264, 6.5], ["Cu", 5.109, 3.793, 6.5], ["Cu", 3.904, 1.237, 33.048], ["Cu", 3.904, 3.765, 33.048], ["Cu", 3.904, 6.294, 33.048], ["Cu", 3.904, 8.822, 33.048], ["Cu", 1.714, 2.501, 33.048], ["Cu", 1.714, 5.029, 33.048], ["Cu", 10.472, 7.558, 33.048], ["Cu", 8.283, 1.237, 33.048], ["Cu", 8.283, 3.765, 33.048], ["Cu", 8.283, 6.294, 33.048], ["Cu", 8.283, 8.822, 33.048], ["Cu", 6.093, 2.501, 33.048], ["Cu", 6.093, 5.029, 33.048], ["Cu", 6.093, 7.558, 33.048], ["Cu", 6.823, 8.822, 35.112], ["Cu", 4.633, 2.501, 35.112], ["Cu", 4.633, 5.029, 35.112], ["Cu", 4.633, 7.558, 35.112], ["Cu", 2.444, 1.237, 35.112], ["Cu", 2.444, 3.765, 35.112], ["Cu", 2.444, 6.294, 35.112], ["Cu", 2.444, 8.822, 35.112], ["Cu", 9.013, 2.501, 35.112], ["Cu", 9.013, 5.029, 35.112], ["Cu", 9.013, 7.558, 35.112], ["Cu", 6.823, 1.237, 35.112], ["Cu", 6.823, 3.765, 35.112], ["Cu", 6.823, 6.294, 35.112], ["Cu", 7.872, 1.387, 14.627], ["Cu", 7.991, 3.816, 14.708], ["Cu", 8.143, 6.274, 14.979], ["Cu", 8.122, 8.776, 14.696], ["Cu", 5.685, 2.557, 14.746], ["Cu", 5.897, 5.063, 14.893], ["Cu", 5.995, 7.562, 14.821], ["Cu", 3.51, 1.243, 14.787], ["Cu", 3.507, 3.706, 14.734], ["Cu", 3.748, 6.265, 14.771], ["Cu", 1.423, 0.057, 14.725], ["Cu", 1.308, 2.537, 14.971], ["Cu", 1.519, 5.059, 14.724], ["Cu", 10.308, 7.615, 14.833], ["Cu", 7.242, 2.575, 12.611], ["Cu", 7.299, 5.089, 12.716], ["Cu", 7.325, 7.565, 12.683], ["Cu", 5.087, 1.25, 12.702], ["Cu", 5.082, 3.828, 12.709], ["Cu", 5.135, 6.323, 12.715], ["Cu", 5.115, 8.818, 12.699], ["Cu", 2.879, 2.505, 12.678], ["Cu", 2.923, 5.063, 12.665], ["Cu", 2.929, 7.576, 12.703], ["Cu", 0.712, 1.281, 12.684], ["Cu", 9.484, 3.789, 12.698], ["Cu", 9.485, 6.331, 12.73], ["Cu", 7.322, -0.007, 12.645], ["Cu", 6.558, 3.823, 10.61], ["Cu", 6.564, 6.33, 10.625], ["Cu", 4.381, 0.003, 10.624], ["Cu", 4.383, 2.539, 10.637], ["Cu", 4.376, 5.072, 10.618], ["Cu", 4.38, 7.584, 10.627], ["Cu", 2.193, 1.258, 10.627], ["Cu", 2.187, 3.797, 10.619], ["Cu", 2.181, 6.33, 10.63], ["Cu", 0.012, 0.003, 10.613], ["Cu", 8.76, 2.536, 10.615], ["Cu", 8.757, 5.065, 10.634], ["Cu", 8.76, 7.585, 10.616], ["Cu", 6.563, 1.267, 10.611], ["Cu", 1.694, 5.032, 26.728], ["Cu", 10.485, 7.633, 26.873], ["Cu", 8.379, 1.241, 26.675], ["Cu", 8.439, 3.718, 26.828], ["Cu", 8.236, 6.214, 26.767], ["Cu", 8.223, 8.697, 26.686], ["Cu", 6.236, 2.516, 26.616], ["Cu", 5.93, 4.991, 27.095], ["Cu", 6.088, 7.404, 26.796], ["Cu", 4.096, 1.391, 27.028], ["Cu", 3.883, 3.84, 26.677], ["Cu", 3.768, 6.277, 27.142], ["Cu", 4.009, 8.761, 26.899], ["Cu", 1.966, 2.32, 26.032], ["Cu", 2.442, 3.755, 28.809], ["Cu", 2.355, 6.29, 29.022], ["Cu", 2.464, 8.828, 28.925], ["Cu", 9.058, 2.454, 28.858], ["Cu", 9.013, 5.016, 28.899], ["Cu", 8.986, 7.545, 28.881], ["Cu", 6.835, 1.206, 28.782], ["Cu", 6.887, 3.719, 28.912], ["Cu", 6.833, 6.279, 28.964], ["Cu", 6.839, 8.807, 28.91], ["Cu", 4.702, 2.585, 28.967], ["Cu", 4.581, 5.027, 29.074], ["Cu", 4.663, 7.564, 28.994], ["Cu", 2.476, 1.265, 28.883], ["Cu", 3.181, 2.506, 30.965], ["Cu", 3.144, 5.014, 31.028], ["Cu", 3.172, 7.555, 31.004], ["Cu", 1.001, 1.232, 30.979], ["Cu", 0.986, 3.748, 30.945], ["Cu", 9.708, 6.289, 31.015], ["Cu", 9.739, 8.811, 30.961], ["Cu", 7.57, 2.466, 30.955], ["Cu", 7.559, 5.01, 30.992], ["Cu", 7.552, 7.561, 30.988], ["Cu", 5.383, 1.235, 30.965], ["Cu", 5.397, 3.765, 31.026], ["Cu", 5.372, 6.297, 31.032], ["Cu", 5.374, 8.84, 30.994], ["Ta", 4.825, 0.816, 21.936], ["Ta", 8.8, 2.434, 19.155], ["Ta", 4.565, 6.018, 19.563], ["Ta", 6.878, 4.413, 19.744], ["Ta", 4.812, 2.886, 24.323], ["Ta", 6.806, 2.802, 22.015], ["Ta", 8.836, 7.614, 17.27], ["Ta", 9.807, 6.628, 24.572], ["Ta", 5.05, 0.97, 16.86], ["Ta", 6.696, 0.836, 24.363], ["Ta", 2.356, 6.197, 17.079], ["Ta", 8.752, 2.782, 24.256], ["Ta", 1.089, 3.611, 21.494], ["Ta", 9.157, 4.398, 17.078], ["Ta", 9.351, 6.031, 19.666], ["Ta", 3.956, 3.545, 21.534], ["Ta", 2.475, 4.381, 24.185], ["Ta", 4.473, 7.775, 16.934], ["Ta", 7.058, 7.033, 20.784], ["Ta", 2.817, 8.816, 24.473], ["Ta", 2.356, 1.767, 17.437], ["Ta", 6.704, 6.047, 17.458], ["Ta", 2.62, 6.128, 21.881], ["Ta", 2.386, 1.844, 23.175], ["Ta", 4.861, 2.491, 19.167], ["Ta", 4.642, 8.059, 22.052], ["Ta", 5.447, 5.374, 22.496], ["Ta", 2.498, 4.136, 19.107], ["Ta", 2.761, 8.191, 19.384], ["Ta", 6.905, 2.99, 17.06], ["Ta", 2.436, 1.532, 20.334], ["Ta", 3.569, 0.302, 24.86], ["Ta", 6.91, 4.683, 24.844], ["Ta", 4.355, 6.511, 24.739], ["Ta", 7.13, 7.292, 23.846], ["Ta", 8.579, 0.607, 16.925], ["Ta", 8.345, 5.325, 22.524], ["Ta", 8.879, 0.979, 21.791], ["Ta", 4.47, 4.379, 17.042], ["Ta", 9.332, 7.966, 22.05], ["Ta", 6.718, 0.479, 19.497], ["Ta", 6.042, 8.537, 18.954]]}, "run_times": ["r²SCAN relaxation of a bulk crystal, in our DFT code (1 atoms): 5 s on 8 vCPUs (AMD EPYC).", "r²SCAN relaxation of the bulk crystals on their common plane lattice, in our DFT code (1 atoms): 6 s on 16 vCPUs (AMD EPYC).", "melting and quenching of the film with the learned potentials PET-MAD-XS and PET-MAD (182 atoms): 1,320 s on 16 vCPUs (AMD EPYC).", "r²SCAN relaxation of the stack, in our DFT code, 3 runs (182 atoms): 54 to 121 s each on one H200.", "r²SCAN single point, in our DFT code, 30 runs (42 to 182 atoms): 22 to 270 s each on one H200.", "search for the weakest rigid cut with the learned potentials PET-MAD-XS and PET-MAD, 3 runs (182 atoms): 110 to 142 s each on 16 vCPUs (AMD EPYC, Intel Xeon).", "r²SCAN single point, in our DFT code (42 atoms): 32 s on one H100.", "r²SCAN relaxation of one of the parted halves, in our DFT code, 6 runs (56 to 126 atoms): 9 to 37 s each on one H200.", "PBEsol relaxation of a bulk crystal, in our DFT code (1 atoms): 5 s on 8 vCPUs (AMD EPYC).", "PBEsol single point, in our DFT code, 9 runs (56 to 182 atoms): 15 to 72 s each on one H200.", "RPBE relaxation of a bulk crystal, in our DFT code (1 atoms): 5 s on 8 vCPUs (AMD EPYC).", "RPBE single point, in our DFT code, 9 runs (56 to 182 atoms): 16 to 69 s each on one H200.", "r²SCAN transmission in our DFT code, 2 runs (322 atoms): 154 to 179 s each on one H200.", "PBEsol transmission in our DFT code (322 atoms): 132 s on one H200.", "LAK transmission in our DFT code (322 atoms): 259 s on one H200.", "r²SCAN transmission in our DFT code (322 atoms): 172 s on one H100."]}